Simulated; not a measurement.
{"formula": "K3EuSi2O7", "space_group": "P6_3/mmc", "property": "relaxed structure and formation energy", "method": {"name": "r²SCAN", "program": "dft", "known_error": "On oxides and halides in our tests, it missed measured formation enthalpies by 0.07 eV per atom and volumes by 1% on average. Its competing phases and elements may have used any of our builds. Put on one zero, their energies agreed within 0.13 meV per atom in nine of ten, but about one magnetic run in fifty ended in another state."}, "notes": ["A learned potential took the relaxation's first steps, and DFT finished it. No distortion of lower symmetry was looked for, except any that an order of spins or orbitals brings, so the crystal may be unstable against one.", "The hull is built from a list of measured and predicted phases of these elements, in the same method. Most of those were relaxed by a learned potential and then loosely by DFT, which in a few left the potential's cell as it was.", "A label such as K1 counts that element's sites, in the structure's order.", "Our list of phases has no other structure of this formula, so none was compared.", "r²SCAN puts Eu's filled 4f levels too high, which narrows the gap of a compound of divalent Eu or closes it, and its volume can be 5% too small. It also binds trivalent Eu too weakly, by about 0.6 eV for each Eu atom beyond its usual error, in our test against measurement.", "Beside the open 4f shell of trivalent Ce, Eu or Yb, the gap in r²SCAN usually opens at the 4f levels, and was 4 to 8 times too narrow in our tests on five oxides.", "r²SCAN can choose the wrong magnetic order, or give one to a crystal that really has none."], "caution": "Some of these results are doubtful; see the notes after them.", "structure": {"cell": {"a": 5.842, "c": 14.221}, "sites": [["K", "2b", 0, 0, 0.25], ["K", "4f", "1/3", "2/3", 0.587], ["Eu", "2a", 0, 0, 0], ["Si", "4f", "1/3", "2/3", 0.1341], ["O", "2c", "1/3", "2/3", 0.25], ["O", "12k", 0.1812, 0.3624, 0.0981]], "relaxed_in": "r²SCAN", "before_relaxation": {"source": "a guess, made by putting other elements into another crystal's structure, and relaxing or resizing it with learned potentials", "space_group": "P6_3/mmc", "cell": {"a": 5.838, "c": 14.23}, "sites": [["K", "2b", 0, 0, 0.25], ["K", "4f", "1/3", "2/3", 0.5868], ["Eu", "2a", 0, 0, 0], ["Si", "4f", "1/3", "2/3", 0.1345], ["O", "2c", "1/3", "2/3", 0.25], ["O", "12k", 0.181, 0.362, 0.0984]]}}, "values": {"formation_energy_eV_per_atom": -2.781, "energy_above_hull_meV_per_atom": 0, "cohesive_energy_eV_per_atom": 5.39, "band_gap_eV": 0.66, "gap_is_direct": false, "least_direct_gap_eV": 0.76, "density_g_per_cm3": 3.46, "volume_Å3_per_atom": 16.17, "magnetic_order": "ferromagnetic", "kind_of_order_is_decided_in_this_method": false, "net_moment_μB_per_formula_unit": 6.0, "dimensions_of_bonding": 3, "is_polar": false, "nearest_neighbours_Å": {"Si–O": 1.62, "Eu–O": 2.3, "K–O": 2.83}, "neighbours": {"K1": "9 O (6 at 2.83 and 3 at 3.37 Å)", "K2": "9 O (6 at 2.93 and 3 at 3.05 Å)", "Eu": "6 O at 2.30 Å [EuO₆ octahedron]", "Si": "4 O (3 at 1.62 and 1 at 1.65 Å) [SiO₄ tetrahedron]", "O1": "2 Si at 1.65 Å (180° apart) and 3 K at 3.37 Å", "O2": "1 Si at 1.62 Å, 1 Eu at 2.30 Å and 4 K (1 at 2.83, 2 at 2.93 and 1 at 3.05 Å)"}, "shortest_distances_of_other_pairs_Å": {"K–Si": 3.14, "Si–Si": 3.3, "K–Eu": 3.56, "Eu–Si": 3.87}, "lowest_mixture_of_other_formulas": [{"formula": "K2SiO3", "space_group": "Cmce", "share_of_atoms": 0.692, "formation_energy_eV_per_atom": -2.538, "structure_is_by_analogy": true}, {"formula": "Eu5Si3O13", "space_group": "P6_3/m", "share_of_atoms": 0.269, "formation_energy_eV_per_atom": -3.287, "structure_is_from": "the Materials Project"}, {"formula": "EuO2", "space_group": "C2/m", "share_of_atoms": 0.038, "formation_energy_eV_per_atom": -2.653, "structure_is_by_analogy": true}], "energy_above_that_mixture_meV_per_atom": -37}, "measured": ["Measured on K3Eu(Si2O7) (type A): density 3.41 g/cm³ (single crystal)."], "notes_on_the_results": {"notes": ["The lowest orders that were compared lie within 1 meV per magnetic atom of each other, so in this method the crystal would order only below about 10 K, if at all, unless other pairs of spins couple more strongly.", "Through its 6 O, Eu shares corners with 6 Si. Through its 4 O, Si shares corners with 3 Eu and 1 Si (Si–O–Si 180°). That count leaves out K.", "The formation energy is relative to bcc K, distorted bcc Eu (antiferromagnetic in r²SCAN), diamond Si and O₂ molecules.", "The K₂SiO₃ in the mixture lies 5 meV per atom below a measured form, which is in space group P2_1/c (COD 1530995).", "The relaxed crystal is itself among the listed phases, one built by analogy with a form of K₃LuSi₂O₇.", "Its Eu has a moment of about 6 μB, which marks it as trivalent, or nearly so. The real trivalent ion has no moment in its ground state, since its orbital moment, which is left out here, cancels its spin. r²SCAN also puts its one empty majority-spin 4f level at or just above the Fermi level, which closes any real gap or makes it far too narrow.", "The magnetic order is undecided, since the lowest states are too close to rank with confidence.", "The gap depends on the order: in r²SCAN and on the same k-points, another state, with opposed spins and no net moment, has a gap that is 0.06 eV wider.", "The band gap is indirect, from M to Γ. Both edges of the gap belong to the majority spin. The least direct gap within one spin lies at M."]}, "run_times": {"relaxation_and_ground_state": ["The learned potential PET-OMat, first guess at the structure, which DFT may not use (26 atoms): 9 s on 4 vCPUs (AMD EPYC).", "r²SCAN single point, 2 runs (26 atoms, spin-polarised): 29 s (50 k-points, light settings) and 48 s (32 k-points) on 4 vCPUs (Intel Xeon).", "r²SCAN single point, 9 runs (spin-polarised): from 5 s (26 atoms, 50 k-points, light settings) to 55 s (52 atoms, 36 k-points, light settings) on 16 vCPUs, summing to 3.3 min.", "r²SCAN relaxation (26 atoms, 50 k-points, spin-polarised, 6 steps): 31 s on 16 vCPUs (Intel Xeon).", "r²SCAN single point with band energies, 2 runs (26 atoms, 147 k-points, spin-polarised): 33 s (bands at 29 k-points) and 39 s (bands at 46 k-points) on 16 vCPUs (Intel Xeon).", "Together these used 86 vCPU-minutes."]}}